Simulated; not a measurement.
{"formula": "BeH2", "space_group": "Ibam", "property": "a first look at the mean thermal expansion and, from orthorhombic up, each axis's", "method": {"name": "quasi-harmonic phonons in a learned potential, starting from the crystal as relaxed in r²SCAN", "program": "the learned potential PET-OMat", "settings": {"potential": "PET-OMat"}, "run_in": "PET-OMat", "by_quantity": ["bulk modulus: PET-OMat, Reuss's bound at 300 K, on a structure that the potential relaxed and DFT didn't", "Grüneisen parameter: PET-OMat, quasi-harmonic to first order, on a structure that the potential relaxed and DFT didn't, at 300 K", "heat capacity: PET-OMat, quasi-harmonic to first order, at constant pressure, on a structure that the potential relaxed and DFT didn't, at 300 K", "linear thermal expansion: PET-OMat, quasi-harmonic to first order, on a structure that the potential relaxed and DFT didn't, at 300 K; a mean over directions"], "in_general": "The potential, not DFT, relaxes the crystal, whose phonons are calculated with it pulled and pushed. Grüneisen's relation gives the expansion, at the volume of 0 K. A potential's phonons can change erratically with strain. Which axis expands most is often wrong. The potential gives the forces and stresses. Our own scripts relax the crystal and take its compliance and force constants by finite differences, phonopy interpolates those, and the scripts sum over the modes.", "caveats": ["This first-order formula was chosen here over the full quasi-harmonic one because it matched measured expansions better, and this crystal may have been among those compared."]}, "caution": "Some of these results are doubtful; see the notes after them.", "values": {"mean_linear_thermal_expansion_at_300_K_by_a_learned_potential_in_10⁻⁶/K": 16.3, "mean_linear_thermal_expansion_from_300_to_1000_K_by_a_learned_potential_in_10⁻⁶/K": null, "mean_Grüneisen_parameter_at_300_K_by_a_learned_potential": 0.49, "thermal_pressure_coefficient_at_300_K_by_a_learned_potential_in_MPa/K": 1.0, "Reuss_bulk_modulus_at_300_K_by_a_learned_potential_in_GPa": "19.7 (and 23.6 at 0 K without vibrations)", "heat_capacity_at_constant_pressure_at_300_K_by_a_learned_potential_in_J/(K·mol_of_atoms)": 10.1, "thermal_expansion_along_a_at_300_K_by_a_learned_potential_in_10⁻⁶/K": 38.9, "thermal_expansion_along_b_at_300_K_by_a_learned_potential_in_10⁻⁶/K": 22.0, "thermal_expansion_along_c_at_300_K_by_a_learned_potential_in_10⁻⁶/K": -12.1}, "structure": {"cell": {"a": 4.102, "b": 8.953, "c": 7.635}, "sites": [["Be", "4a", 0, 0, 0.25], ["Be", "8j", 0.1225, 0.1681, 0], ["H", "8j", 0.2228, 0.8109, 0], ["H", "16k", 0.2252, 0.0883, 0.1518]], "relaxed_in": "r²SCAN", "starting_structure": "a measured one from the Crystallography Open Database"}, "notes_on_the_results": {"notes": ["Thermal expansion, quasi-harmonic to first order, in the learned potential PET-OMat, which learned PBE. The potential itself relaxed the crystal, to 7.77 Å³ per atom, and every value here is for that structure, which DFT didn't relax. The phonons are on a dense mesh, with the crystal pulled and pushed a little. The axes are those of its cell in Ibam, with a = 4.12, b = 8.90 and c = 7.64 Å. The values along them are very unsure: the length of our pulls alone can part two equivalent directions by 10 × 10⁻⁶/K, as it did when hcp Zr was treated as orthorhombic. It leaves out electrons, spins, defects, melting and other changes of phase, and any anharmonicity beyond the modes' shift with strain.", "At 300 K the mean linear coefficient is 16.3 × 10⁻⁶/K: 38.9 along a, 22.0 along b and −12.1 along c. The mean coefficient is 6.6 at 100 K, 12.9 at 200 K, 19.1 at 400 K and 21.5 at 500 K. By 700 K its length along an axis has changed by over 1.7%, beyond which this first-order theory isn't trusted. At face value, and if the crystal stays solid, it gives an average of 23.4 from 300 to 1000 K, which isn't counted as a result. The modes and the stiffness are kept as at 0 K, so a real crystal's coefficient usually rises further when hot.", "At 300 K the coefficient is the mean Grüneisen parameter, 0.49, times the heat capacity, 2.04 J/(K cm³), over three times the bulk modulus, 20.5 GPa by Reuss's bound, all at the volume that zero-point motion gives at 0 K. The first two multiply to the thermal pressure coefficient, by which the pressure rises at fixed volume: 1.00 MPa/K.", "The lowest third of the modes, at 306 cm⁻¹ on average and with 75% of their kinetic energy on Be, have a Grüneisen parameter of 0.66, and add 15.2 × 10⁻⁶/K to the mean coefficient. For the middle third (838 cm⁻¹, 83% on H) those are 0.07 and 0.6, and for the highest (1716 cm⁻¹, 92% on H) 0.50 and 0.4.", "If the cell were held, the thermal pressure would grow by 1.63 along a, 1.22 along b and −0.82 along c, in MPa/K. The compliances that turn that into strain, at the volume of 0 K, are S₁₁ = 22.8, S₂₂ = 15.6, S₃₃ = 11.9, S₁₂ = 1.12, S₁₃ = −0.47 and S₂₃ = −1.37 per TPa.", "Zero-point motion changes the static crystal's volume by +4.81%, and warming to 300 K by a further +0.82%. That takes the bulk modulus from the static crystal's 23.6 GPa to 19.7. The heat capacity at 300 K is 10.0 J/(K·mol of atoms) at constant volume, and 10.1 at constant pressure."], "on_the_method": {"caveats": ["The phonons are on a dense mesh, with the crystal pulled and pushed a little. The axes are those of its cell in Ibam, with a = 4.12, b = 8.90 and c = 7.64 Å. The values along them are very unsure: the length of our pulls alone can part two equivalent directions by 10 × 10⁻⁶/K, as it did when hcp Zr was treated as orthorhombic. It leaves out electrons, spins, defects, melting and other changes of phase, and any anharmonicity beyond the modes' shift with strain."]}}, "run_times": {"this_calculation": ["The learned potential PET-OMat, relaxation (18 atoms): 8 s on 4 vCPUs (Intel Xeon).", "The learned potential PET-OMat, relaxation, and quasi-harmonic phonons in supercells (18-atom unit cell): 2.6 min on 4 vCPUs (Intel Xeon).", "Together these used 11 vCPU-minutes."]}}